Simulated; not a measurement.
{"material": "ErPt₃ on BAs(001)", "family": "metallic compounds on III–V and II–VI semiconductors", "design": {"semiconductor": "BAs", "face": "(001)", "contact": "ErPt3"}, "name": "ErPt₃ on BAs(001)", "semiconductor": "BAs", "semiconductor_face": "(001)", "contact": "ErPt3", "contact_structure": "relaxed from COD 1524324", "contact_space_group": "Pm-3m", "spin": "none, so any magnetic order is left out", "terminating_element": null, "segregated_element": null, "method": "Periodic cells of alternating semiconductor and contact, each with two interfaces and its own orientation of the contact, which takes the strain. The learned potential PET-MAD chose each cell's endings and arrangement. Our DFT code then relaxed all but the semiconductor's middle in r²SCAN (PAW, 480 eV). A barrier joins r²SCAN's Fermi level to the bulk's HSE06 band edges through the electrostatic potential in that middle, with spin–orbit coupling in the valence edge. It and the interface energy are means of the cell's two interfaces. The interface energy is against the bulk semiconductor and the strained contact, whose strain energy is the learned potential's, at the chemical potentials given, which are in the middle of any range that is left free, and against the pure element for any added atoms. That with no reservoir has each cell at the potentials that favour it least, of those that the two crystals allow. A relaxation has settled once its forces are under 0.12 eV/Å and the next step promises under 0.03 eV, or once they are under 0.35 eV/Å and two steps have gained under 0.03 eV.", "check_against_measurements": {"summary": "This method failed its comparison with measurements on such contacts. Against 47 published barriers of cleanly laid contacts on III–V crystals, nearly all pure metals and two on an antimony-covered face, it was 0.30 eV off (root mean square), and 0.19 eV too low on average. The difference between two contacts on one crystal was 0.22 eV off, which is worse than the 0.17 eV of predicting none, though the difference between two semiconductors under one metal did beat that. These compounds, the ordered alloys and interface energies are unchecked. So these values are this method's, and aren't known to be a real contact's.", "properties": {}}, "known_limit": "Where our DFT code holds a lanthanide's 4f shell in the core, it uses pslibrary's PAW files with an added f projector. That projector was set by agreement with VASP, so a repeat in VASP isn't wholly independent.", "notes": ["with one cell, the barrier is that of the arrangement found, and another search could give a different one", "arsenic's chemical potential is against its layers as r²SCAN relaxed them, which lie much further apart than in grey arsenic", "the 4f electrons of Er are held in the core, as for a trivalent atom", "every interface is clean and at 0 K; the search lets the outer 3 to 4 Å of each crystal mix, which for a reactive metal can take up most or all of the contact, as that may be only 11 Å thick", "the search is short and can miss the lowest arrangement, and the barriers have no image lowering or band bending", "the k-mesh is shifted to leave out the zone's centre, so states at a band's very edge aren't sampled; a negative barrier means that the Fermi level lies in the band, and its size is rough", "VASP supplied the band edges' small steps from the k-mesh to the true extrema, and the spin–orbit shift", "the learned potential was given Y in place of Er"], "caution": "Some of these results are doubtful; see the notes after them.", "electron_barrier_eV": 1.36, "hole_barrier_eV": 0.41, "hse06_band_gap_eV": 1.76, "interface_energy_J_per_m2": 0.43, "interface_energy_with_no_reservoir_J_per_m2": 1.26, "values_are": "means over the cells", "cells_without_a_result": 0, "barrier_standard_error_eV": 0.19, "barrier_standard_error_is": "from the difference between a cell's two interfaces", "chemical_potentials_against_the_elements_eV": {"B": -0.1, "As": -0.1, "Er": -2.31, "Pt": -0.77}, "cells": [{"contact_face": "(110)", "contact_strains_percent": [1.9, -3.9], "area_angstrom2": 68.7, "formula": "As54B52Er16Pt39", "electron_barrier_eV": 1.36, "hole_barrier_eV": 0.41, "interface_energy_J_per_m2": 0.43, "rough_electron_barriers_at_the_semiconductors_upper_and_lower_faces_from_the_field_in_its_middle_eV": [1.17, 1.54], "k_mesh": [4, 4, 1], "largest_force_eV_per_angstrom": 0.051, "relaxation_settled": true, "thickest_mixed_layer_angstrom": 1.3, "contact_atoms": 55, "contact_atoms_over_3.6_angstrom_from_the_semiconductors": 29, "structure_from_the_learned_potential": {"lattice_angstrom": [[6.769, 0.0, 0.0], [0.0, 10.154, 0.0], [-1.515, -4.076, 36.07]], "species": ["Er", "Er", "Er", "Pt", "Pt", "Pt", "Pt", "Pt", "Pt", "Pt", "Pt", "Pt", "B", "B", "B", "Er", "Er", "Er", "Pt", "Pt", "Pt", "As", "As", "As", "As", "As", "As", "B", "B", "B", "B", "B", "B", "As", "As", "As", "As", "As", "As", "B", "B", "B", "B", "B", "B", "As", "As", "As", "As", "As", "As", "B", "B", "B", "B", "B", "B", "As", "As", "As", "As", "As", "As", "B", "B", "B", "B", "B", "B", "As", "As", "As", "As", "As", "As", "B", "B", "B", "B", "B", "B", "As", "As", "As", "As", "As", "As", "B", "B", "B", "B", "B", "B", "As", "As", "As", "As", "As", "As", "B", "B", "B", "B", "B", "B", "As", "As", "As", "As", "As", "As", "B", "B", "B", "B", "B", "B", "As", "As", "As", "As", "As", "As", "Er", "Pt", "Pt", "Pt", "Er", "Er", "Er", "B", "Pt", "Pt", "Pt", "Pt", "Pt", "Pt", "Pt", "Er", "Pt", "Er", "Pt", "Er", "Pt", "Pt", "Pt", "Pt", "Pt", "Pt", "Er", "Er", "Er", "Pt", "Pt", "Pt", "Pt", "Pt", "Pt", "Pt", "Pt", "Pt"], "cartesian_positions_angstrom": [[3.46, 2.16, -14.491], [1.199, 5.554, -14.473], [5.736, 8.92, -14.448], [3.466, 7.232, -14.439], [5.73, 3.831, -14.41], [1.239, 0.43, -14.374], [5.61, 6.355, -13.026], [5.77, 1.397, -12.976], [3.451, 4.739, -12.956], [1.18, 3.019, -12.925], [1.281, 8.11, -12.919], [3.441, 9.782, -12.917], [4.05, 1.298, -11.839], [6.335, 7.869, -11.807], [1.746, 4.659, -11.716], [5.74, 3.778, -11.38], [1.284, 0.514, -11.33], [3.433, 7.113, -11.299], [5.463, 9.527, -11.038], [3.107, 2.89, -10.812], [0.554, 6.219, -10.783], [6.682, 8.302, -9.147], [3.432, 5.04, -9.096], [6.772, 2.038, -8.987], [3.348, 8.924, -8.993], [3.362, 1.457, -8.855], [0.111, 4.795, -8.836], [1.635, 8.559, -7.862], [5.049, 8.469, -7.828], [5.074, 5.014, -7.799], [5.117, 1.695, -7.758], [1.818, 5.02, -7.754], [1.649, 1.72, -7.715], [1.699, 6.799, -6.668], [5.046, 6.761, -6.644], [5.127, 10.14, -6.58], [1.615, 0.01, -6.563], [5.07, 3.375, -6.546], [1.757, 3.391, -6.51], [3.378, -0.002, -5.416], [3.411, 3.379, -5.326], [3.374, 6.776, -5.418], [-0.015, 0.002, -5.336], [0.016, 3.384, -5.371], [-0.007, 6.78, -5.442], [3.391, 1.678, -4.18], [3.382, 5.094, -4.185], [3.384, 8.46, -4.206], [-0.0, 1.699, -4.171], [0.001, 5.092, -4.204], [-0.002, 8.45, -4.189], [5.077, 8.461, -2.992], [5.077, 1.692, -2.992], [5.077, 5.077, -2.992], [1.692, 8.461, -2.992], [1.692, 1.692, -2.992], [1.692, 5.077, -2.992], [5.077, 0.0, -1.795], [5.077, 3.384, -1.795], [5.077, 6.769, -1.795], [1.692, 0.0, -1.795], [1.692, 3.384, -1.795], [1.692, 6.769, -1.795], [0.0, 6.769, -0.598], [0.0, 0.0, -0.598], [0.0, 3.384, -0.598], [3.384, 6.769, -0.598], [3.384, 0.0, -0.598], [3.384, 3.384, -0.598], [0.0, 8.461, 0.598], [0.0, 1.692, 0.598], [0.0, 5.077, 0.598], [3.384, 8.461, 0.598], [3.384, 1.692, 0.598], [3.384, 5.077, 0.598], [1.692, 5.077, 1.795], [1.692, 8.461, 1.795], [1.692, 1.692, 1.795], [5.077, 5.077, 1.795], [5.077, 8.461, 1.795], [5.077, 1.692, 1.795], [1.692, 6.769, 2.992], [1.692, 0.0, 2.992], [1.692, 3.384, 2.992], [5.077, 6.769, 2.992], [5.077, 0.0, 2.992], [5.077, 3.384, 2.992], [3.389, 3.382, 4.19], [3.394, 6.763, 4.188], [3.395, -0.005, 4.187], [-0.007, 3.388, 4.188], [-0.01, 6.768, 4.185], [-0.01, -0.001, 4.185], [3.393, 5.072, 5.394], [3.404, 8.453, 5.379], [3.397, 1.69, 5.383], [-0.014, 5.081, 5.388], [-0.018, 8.46, 5.376], [-0.011, 1.695, 5.378], [1.692, 8.454, 6.516], [1.689, 1.671, 6.542], [1.684, 5.091, 6.56], [5.081, 1.696, 6.607], [5.077, 5.078, 6.624], [5.079, 8.458, 6.624], [1.703, 3.372, 7.695], [1.686, 10.111, 7.698], [1.678, 6.807, 7.722], [5.074, 0.02, 7.82], [5.097, 3.383, 7.841], [5.067, 6.756, 7.854], [3.325, 10.147, 8.948], [0.049, 10.085, 8.956], [3.346, 3.377, 8.972], [3.301, 6.828, 8.987], [0.045, 6.768, 8.994], [0.083, 3.36, 9.001], [3.062, 5.123, 10.127], [0.413, 1.576, 10.152], [3.081, 1.681, 10.156], [0.434, 5.06, 10.164], [3.309, 8.501, 10.212], [6.671, 8.46, 10.234], [5.245, 3.283, 11.542], [1.526, 8.81, 12.141], [3.747, 5.48, 12.396], [6.744, 1.069, 12.493], [4.254, 9.86, 12.553], [6.462, 6.579, 12.631], [1.955, 3.141, 12.743], [2.54, 7.254, 13.04], [4.249, 2.232, 14.095], [6.456, 4.028, 14.116], [2.046, 0.576, 14.188], [6.456, 9.068, 14.195], [4.236, 7.449, 14.248], [1.833, 5.712, 14.302], [1.985, 3.11, 15.628], [4.219, 4.798, 15.635], [4.234, 9.906, 15.661], [6.496, 1.449, 15.646], [6.444, 6.541, 15.7], [1.935, 8.255, 15.734], [1.973, 5.661, 17.172], [4.234, 2.282, 17.155], [6.465, 9.072, 17.191], [4.209, 7.346, 17.184], [6.476, 3.97, 17.152], [1.969, 0.605, 17.173], [6.481, 6.509, 18.667], [1.963, 3.133, 18.643], [4.211, 9.9, 18.658], [1.964, 8.198, 18.667], [4.231, 4.813, 18.644], [6.476, 1.438, 18.639], [6.477, 3.981, 20.147], [1.956, 0.599, 20.138], [4.23, 7.351, 20.151], [1.976, 5.664, 20.144], [4.22, 2.294, 20.126], [6.47, 9.06, 20.146]]}, "structure_relaxed_in_r2scan": {"lattice_angstrom": [[6.769, 0.0, 0.0], [0.0, 10.154, 0.0], [-1.51, -4.072, 35.977]], "species": ["Er", "Er", "Er", "Pt", "Pt", "Pt", "Pt", "Pt", "Pt", "Pt", "Pt", "Pt", "B", "B", "B", "Er", "Er", "Er", "Pt", "Pt", "Pt", "As", "As", "As", "As", "As", "As", "B", "B", "B", "B", "B", "B", "As", "As", "As", "As", "As", "As", "B", "B", "B", "B", "B", "B", "As", "As", "As", "As", "As", "As", "B", "B", "B", "B", "B", "B", "As", "As", "As", "As", "As", "As", "B", "B", "B", "B", "B", "B", "As", "As", "As", "As", "As", "As", "B", "B", "B", "B", "B", "B", "As", "As", "As", "As", "As", "As", "B", "B", "B", "B", "B", "B", "As", "As", "As", "As", "As", "As", "B", "B", "B", "B", "B", "B", "As", "As", "As", "As", "As", "As", "B", "B", "B", "B", "B", "B", "As", "As", "As", "As", "As", "As", "Er", "Pt", "Pt", "Pt", "Er", "Er", "Er", "B", "Pt", "Pt", "Pt", "Pt", "Pt", "Pt", "Pt", "Er", "Pt", "Er", "Pt", "Er", "Pt", "Pt", "Pt", "Pt", "Pt", "Pt", "Er", "Er", "Er", "Pt", "Pt", "Pt", "Pt", "Pt", "Pt", "Pt", "Pt", "Pt"], "cartesian_positions_angstrom": [[3.464, 2.16, -14.497], [1.207, 5.56, -14.482], [5.746, 8.926, -14.433], [3.478, 7.239, -14.404], [5.723, 3.842, -14.39], [1.238, 0.44, -14.348], [5.629, 6.368, -13.007], [5.747, 1.393, -12.964], [3.444, 4.729, -12.948], [1.19, 3.046, -12.942], [1.273, 8.083, -12.895], [3.459, 9.792, -12.906], [3.992, 1.338, -11.881], [6.316, 7.896, -11.794], [1.7, 4.713, -11.791], [5.74, 3.801, -11.443], [1.269, 0.554, -11.406], [3.442, 7.13, -11.358], [5.509, 9.572, -10.999], [3.134, 2.91, -10.812], [0.57, 6.223, -10.783], [6.679, 8.322, -9.13], [3.406, 5.066, -9.101], [6.782, 2.011, -8.999], [3.362, 8.816, -8.998], [3.376, 1.457, -8.879], [0.082, 4.799, -8.844], [1.639, 8.54, -7.871], [5.051, 8.463, -7.819], [5.053, 5.024, -7.811], [5.123, 1.696, -7.776], [1.799, 5.018, -7.765], [1.666, 1.724, -7.739], [1.687, 6.79, -6.662], [5.048, 6.756, -6.631], [5.128, 10.145, -6.588], [1.628, 0.012, -6.58], [5.066, 3.377, -6.559], [1.754, 3.384, -6.521], [3.383, 0.0, -5.423], [3.409, 3.377, -5.332], [3.369, 6.772, -5.416], [-0.008, 0.002, -5.345], [0.013, 3.381, -5.379], [-0.008, 6.775, -5.433], [3.39, 1.677, -4.183], [3.382, 5.09, -4.186], [3.384, 8.462, -4.209], [0.0, 1.699, -4.176], [0.001, 5.087, -4.204], [-0.002, 8.45, -4.192], [5.077, 8.461, -2.992], [5.077, 1.692, -2.992], [5.077, 5.077, -2.992], [1.692, 8.461, -2.992], [1.692, 1.692, -2.992], [1.692, 5.077, -2.992], [5.077, 0.0, -1.795], [5.077, 3.384, -1.795], [5.077, 6.769, -1.795], [1.692, 0.0, -1.795], [1.692, 3.384, -1.795], [1.692, 6.769, -1.795], [0.0, 6.769, -0.598], [0.0, 0.0, -0.598], [0.0, 3.384, -0.598], [3.384, 6.769, -0.598], [3.384, 0.0, -0.598], [3.384, 3.384, -0.598], [0.0, 8.461, 0.598], [0.0, 1.692, 0.598], [0.0, 5.077, 0.598], [3.384, 8.461, 0.598], [3.384, 1.692, 0.598], [3.384, 5.077, 0.598], [1.692, 5.077, 1.795], [1.692, 8.461, 1.795], [1.692, 1.692, 1.795], [5.077, 5.077, 1.795], [5.077, 8.461, 1.795], [5.077, 1.692, 1.795], [1.692, 6.769, 2.992], [1.692, 0.0, 2.992], [1.692, 3.384, 2.992], [5.077, 6.769, 2.992], [5.077, 0.0, 2.992], [5.077, 3.384, 2.992], [3.391, 3.383, 4.193], [3.397, 6.766, 4.191], [3.397, -0.002, 4.19], [-0.008, 3.391, 4.192], [-0.011, 6.772, 4.187], [-0.011, 0.001, 4.189], [3.394, 5.074, 5.393], [3.406, 8.457, 5.383], [3.397, 1.688, 5.389], [-0.014, 5.088, 5.39], [-0.016, 8.462, 5.383], [-0.011, 1.695, 5.381], [1.697, 8.459, 6.522], [1.687, 1.675, 6.548], [1.687, 5.095, 6.56], [5.084, 1.696, 6.617], [5.076, 5.08, 6.626], [5.08, 8.462, 6.634], [1.694, 3.379, 7.703], [1.694, 10.116, 7.712], [1.689, 6.81, 7.732], [5.077, 0.019, 7.839], [5.09, 3.384, 7.839], [5.07, 6.759, 7.854], [3.32, 10.15, 8.976], [0.065, 10.078, 8.981], [3.326, 3.395, 8.963], [3.314, 6.839, 9.015], [0.056, 6.775, 8.99], [0.083, 3.363, 9.013], [3.042, 5.117, 10.14], [0.435, 1.587, 10.172], [3.054, 1.713, 10.16], [0.422, 5.073, 10.175], [3.358, 8.525, 10.252], [6.686, 8.426, 10.25], [5.264, 3.28, 11.731], [1.563, 8.783, 12.16], [3.738, 5.469, 12.4], [6.738, 1.034, 12.491], [4.229, 9.888, 12.706], [6.459, 6.541, 12.752], [1.958, 3.116, 12.841], [2.524, 7.217, 13.075], [4.251, 2.251, 14.156], [6.46, 4.015, 14.171], [2.025, 0.577, 14.207], [6.456, 9.061, 14.186], [4.226, 7.407, 14.263], [1.854, 5.685, 14.332], [1.979, 3.115, 15.654], [4.23, 4.802, 15.696], [4.227, 9.888, 15.667], [6.49, 1.436, 15.683], [6.45, 6.559, 15.706], [1.938, 8.253, 15.743], [1.967, 5.666, 17.167], [4.23, 2.275, 17.147], [6.463, 9.056, 17.173], [4.206, 7.354, 17.168], [6.483, 3.98, 17.142], [1.974, 0.597, 17.163], [6.474, 6.51, 18.644], [1.96, 3.135, 18.624], [4.218, 9.903, 18.631], [1.96, 8.193, 18.63], [4.229, 4.798, 18.633], [6.482, 1.437, 18.61], [6.485, 3.994, 20.115], [1.962, 0.606, 20.092], [4.234, 7.366, 20.096], [1.977, 5.666, 20.108], [4.226, 2.297, 20.086], [6.47, 9.066, 20.106]]}}], "notes_on_the_results": {"notes": ["at hole barriers under 0.23 eV the Fermi level is inside r²SCAN's own valence band, whose holes may hold the barrier up", "the search could add or remove atoms at the chemical potentials given, as if from a reservoir, and the interface energy includes what that gained; had the two crystals been their only source, with pure elements left over, the same cells would give 1.26 J/m², or less if those elements reacted in turn"]}, "run_times": ["structure search with the learned potential PET-MAD, 2 runs (138 to 161 atoms): 785 to 992 s each on 16 vCPUs (AMD EPYC).", "r²SCAN relaxation in our DFT code (161 atoms): 192 s on 16 vCPUs (AMD EPYC).", "r²SCAN single point in our DFT code (161 atoms): 1,771 s on 16 vCPUs (Intel Xeon)."]}